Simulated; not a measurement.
{"formula": "Li2Mg3NpS6", "space_group": "C2/m", "property": "Bader charges", "method": {"name": "r²SCAN, with Bader's analysis of the density", "program": "our DFT code", "known_error": "In our tests on over 100 crystals, our DFT code's and VASP's mean charges of an element differed by 0.01 e in the median, and by about 0.3 e at most, in perchlorates, where our DFT code's match a calculation with all the electrons."}, "notes": ["A Bader charge is not an oxidation state: in a salt it's usually smaller, and in an alloy it also counts how the atoms share the space.", "Our own script averages the atoms' charges, and gives any maximum of the density on a bond between two like atoms of a non-metal or metalloid to those atoms.", "The values leave out spin–orbit coupling.", "The remaining notes are on the crystal's structure and ground state.", "A partly filled 5f shell has several states in r²SCAN, and a calculation can end in one that is up to 0.1 eV per atom above the lowest, with another gap and another ranking of the magnetic orders.", "The ground state's moments on neptunium are the spins alone, without the orbital moments that spin–orbit coupling brings. The real moments on neptunium, and their order, may be quite different, or they may vanish.", "r²SCAN puts the filled 5f levels of neptunium too high and the empty ones too low, so the real gap may be much wider than r²SCAN's.", "With spin–orbit coupling a gap in r²SCAN is usually too narrow, so it needn't be nearer the real one than the gap without.", "r²SCAN can choose the wrong magnetic order, or give one to a crystal that really has none."], "structure": {"cell": {"a": 6.48, "b": 11.216, "c": 6.511, "beta": 109.46}, "sites": [["Li", "4g", 0, 0.166, 0], ["Mg", "2c", 0, 0, 0.5], ["Mg", "4h", 0, 0.3339, 0.5], ["Np", "2b", 0, 0.5, 0], ["S", "4i", 0.2525, 0, 0.2564], ["S", "8j", 0.2472, 0.1664, 0.7384]], "relaxed_in": "r²SCAN", "starting_structure": "a calculated one from the Alexandria database"}, "values": {"mean_charges_e": {"Li": 0.91, "Mg": 1.71, "Np": 2.05, "S": -1.5}, "mean_basin_volumes_Å3": {"Li": 3.8, "Mg": 5.7, "Np": 18.4, "S": 30.0}}, "ground_state": {"method": "r²SCAN", "program": "our DFT code", "energy_above_hull_meV_per_atom": 0, "magnetic_order": "antiferromagnetic"}, "run_times": {"this_property": ["Our DFT code, r²SCAN single point with Bader charges (24 atoms, 108 k-points, spin-polarised): 96 s on 16 vCPUs (AMD EPYC)."]}}